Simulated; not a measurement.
{"formula": "CdSn2Br6", "space_group": "R-3m", "property": "band gap", "method": {"name": "HSE06, without phonons or spin–orbit coupling, but for the values that name the coupling", "program": "dft", "known_error": "In our tests on 31 oxides and halides of Zn, Cd, Ga, In, Ge, Sn or Sb, HSE06's gap was nearly always narrower than the measured one, by 0.55 eV on average."}, "notes": ["HSE06's band edges were sought on its k-mesh, at points where the ground state's bands lie at or near their edges, and where its own levels pointed to a narrower gap. So a place that symmetry doesn't fix is usually taken from those bands, and is only rough.", "The change that spin–orbit coupling makes to the gap is from HSE06 made self-consistent with it.", "If this is a halide perovskite, its gap with the coupling is far too narrow: in our tests by 0.5 eV with germanium, and in static cubic cells by 1.1 to 2.1 with tin and 1.5 with lead.", "Coordinates of k are in the reciprocal axes of the conventional cell."], "values": {"band_gap_eV": 2.78, "gap_type": "indirect, but nearly direct", "valence_top_at": "near k = (0.03, 0.07, 0.17)", "conduction_bottom_at": "Γ", "least_direct_gap_eV": 2.8, "least_direct_gap_at": "Γ", "band_gap_with_spin_orbit_eV": 2.73, "gap_type_with_spin_orbit": "direct, or nearly so", "least_direct_gap_with_spin_orbit_eV": 2.73}, "structure": {"cell": {"a": 4.16, "c": 57.436}, "sites": [["Cd", "3a", 0, 0, 0], ["Sn", "6c", 0, 0, 0.443], ["Br", "6c", 0, 0, 0.0791], ["Br", "6c", 0, 0, 0.1931], ["Br", "6c", 0, 0, 0.3076]], "relaxed_in": "r²SCAN+rVV10", "starting_structure": "a calculated one, made by putting other elements into a structure from the Materials Project or the Crystallography Open Database and relaxing it with the learned potential PET-OMat"}, "ground_state": {"method": "r²SCAN+rVV10", "program": "dft", "energy_above_hull_meV_per_atom": 48, "band_gap_eV": 2.31, "band_gap_with_spin_orbit_eV": 2.27, "magnetic_order": "none"}, "notes_on_the_results": {"notes": ["At their nearest, the two edges' k-points lie 0.15 Å⁻¹ apart.", "The remaining notes are on the crystal's structure and ground state.", "Another structure of this formula, one from Alexandria in space group C2/m, lies 37 meV per atom below the crystal."]}, "run_times": {"this_property": ["HSE06 single point with band energies, 2 runs (9 atoms): 16 s (16 k-points, bands at 1 k-point) and 28 s (49 k-points, bands at 4 k-points) on 16 vCPUs (Intel Xeon).", "HSE06+SOC single point with band energies (9 atoms, 16 k-points, bands at 1 k-point): 94 s on 16 vCPUs (Intel Xeon).", "Together these used 37 vCPU-minutes."]}}